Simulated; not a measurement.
{"formula": "Co5Ni", "space_group": "C2/m", "property": "plasma frequency and Fermi velocity", "method": {"name": "r²SCAN", "program": "The DFT code and BoltzTraP2 26.3.1", "known_error": "In our tests on 28 metals, its plasma frequencies missed the measured ones by 13% in the median and were mostly too high, most of all in the magnets Fe and FeSn, at 1.7 and 2.6 times the measured."}, "notes": ["BoltzTraP2 interpolated the bands from 6697 irreducible k-points. The sums over the Fermi surface are at 300 K, without spin–orbit coupling. The plasma frequency is Drude's, unscreened. All electrons are taken to have one mean free path λ, which isn't calculated. Correlations that make electrons heavier are left out.", "These are the figures of the magnetic order that is given, and can change much with that order.", "The remaining notes are on the crystal's structure and ground state.", "r²SCAN puts the magnetic metals Cr, Fe and Co too low in energy beside many of their compounds, so one that has been made can seem unstable, most of all where that element is among its competing phases.", "r²SCAN can give a metal moments that are too large, or that the real one lacks, and can choose the wrong order."], "values": {"plasma_frequency_eV": 7.14, "rms_fermi_velocity_1e5_m_per_s": 4.94, "resistivity_times_mean_free_path_1e-16_ohm_m2": 6.68, "lowest_plasma_frequency_eV": 7.05, "highest_plasma_frequency_eV": 7.22, "resistivity_times_mean_free_path_along_best_axis_1e-16_ohm_m2": 6.17, "resistivity_times_mean_free_path_along_worst_axis_1e-16_ohm_m2": 7.31, "spin_polarisation_of_current_percent": 57}, "structure": {"cell": {"a": 7.84, "b": 3.505, "c": 4.949, "beta": 108.5}, "sites": [["Co", "2a", 0, 0, 0], ["Co", "4i", 0.3332, 0, 0.1676], ["Co", "4i", 0.3334, 0, 0.6669], ["Ni", "2c", 0, 0, 0.5]], "relaxed_in": "r²SCAN", "starting_structure": "a calculated one from the Alexandria database"}, "ground_state": {"method": "r²SCAN", "program": "dft", "energy_above_hull_meV_per_atom": 24, "magnetic_order": "ferromagnetic"}, "notes_on_the_results": {"notes": ["The plasma frequency is 7.22 eV along b, 7.16 at 21° from c and 7.05 at 3° from [101], with a root mean square of 7.14.", "The resistivity times λ is 6.17 × 10⁻¹⁶ Ω m² along b, 6.67 at 5° from c and 7.31 at 5° from the normal to the bc plane, with a harmonic mean of 6.68.", "The mean plasma frequency is 6.33 eV for the majority spin and 3.31 eV for the minority spin, which add in squares. In these sums the two spins have 0.13 and 0.73 states per eV and atom, with root-mean-square velocities of 11.3 and 2.48 × 10⁵ m/s. With one relaxation time, the current's spin polarisation is 57%, in favour of the majority spin."]}, "run_times": {"this_property": ["r²SCAN single point with band energies, 22 runs (6 atoms, 1,600 k-points, spin-polarised): from 21 s (bands at 558 k-points) to 33 s (bands at 585 k-points) on 16 vCPUs (AMD EPYC), summing to 9.6 min.", "BoltzTraP2, band interpolation and Boltzmann transport, 3 runs (6 atoms): from 27 s (13 bands, 326 irreducible k-points) to 49 s (14 bands, 2,341 irreducible k-points) on 4 vCPUs (Intel Xeon), summing to 1.8 min.", "BoltzTraP2, band interpolation and Boltzmann transport (6 atoms, 14 bands, 6,697 irreducible k-points): 2.2 min on 32 vCPUs (AMD EPYC).", "Together these used 3.9 vCPU-hours."]}}